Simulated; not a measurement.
{"formula": "CuOs2F12", "space_group": "P-1", "property": "relaxed structure and formation energy", "method": {"name": "r²SCAN+U+rVV10 (U = 3 eV on Cu)", "program": "dft", "known_error": "On oxides, oxysalts and halides of mono- and divalent Cu in our tests, each left out of the fit of its elements' energies, it missed measured formation enthalpies by 0.02 eV per atom on average. Its competing phases and elements may have used any of our builds. Put on one zero, their energies agreed within 0.13 meV per atom in nine of ten, but about one magnetic run in fifty ended in another state."}, "notes": ["A learned potential took the relaxation's first steps, and DFT finished it. No distortion of lower symmetry was looked for, except any that an order of spins or orbitals brings, so the crystal may be unstable against one.", "The values with spin–orbit coupling rest on a further run, with no atom moved and the spins started along c. All the others leave it out.", "The hull is built from a list of measured and predicted phases of these elements, in the same method. Most of those were relaxed by a learned potential and then loosely by DFT, which in a few left the potential's cell as it was.", "The energies of the metals with a U, and of O₂, F₂ and Cl₂, each have a shift that is fitted to measured formation enthalpies.", "A label such as F1 counts that element's sites, in the structure's order.", "The formation energy is relative to Cu's fitted energy, hcp Os and F₂'s fitted energy.", "Our list of phases has no other structure of this formula, so none was compared.", "Its gap is called direct or indirect in the zone of the magnetic cell, which is twice as large as the crystal's primitive cell and folds its bands.", "The magnetic orders were compared without spin–orbit coupling, which is strong on Os, and can change which is lowest.", "r²SCAN+U+rVV10 can choose the wrong magnetic order, or give one to a crystal that really has none."], "caution": "Some of these results are doubtful; see the notes after them.", "structure": {"cell": {"a": 4.912, "b": 5.323, "c": 8.427, "alpha": 104.04, "beta": 88.9, "gamma": 117.25}, "sites": [["Cu", "1a", 0, 0, 0], ["Os", "2i", 0.2342, 0.4918, 0.741], ["F", "2i", 0.1885, 0.7393, 0.2852], ["F", "2i", 0.2002, 0.7432, 0.9435], ["F", "2i", 0.2123, 0.7367, 0.627], ["F", "2i", 0.2707, 0.251, 0.8752], ["F", "2i", 0.2854, 0.2556, 0.5572], ["F", "2i", 0.3282, 0.2696, 0.2124]], "relaxed_in": "r²SCAN+U+rVV10 (U = 3 eV on Cu)", "before_relaxation": {"source": "a guess, made by putting other elements into another crystal's structure, and relaxing or resizing it with learned potentials", "space_group": "P-1", "cell": {"a": 4.933, "b": 5.375, "c": 8.597, "alpha": 104.39, "beta": 90.37, "gamma": 117.27}, "sites": [["Cu", "1a", 0, 0, 0], ["Os", "2i", 0.252, 0.507, 0.7494], ["F", "2i", 0.1701, 0.7252, 0.2881], ["F", "2i", 0.2146, 0.7444, 0.9471], ["F", "2i", 0.2314, 0.7496, 0.637], ["F", "2i", 0.2857, 0.2666, 0.8713], ["F", "2i", 0.2969, 0.2746, 0.5658], ["F", "2i", 0.3073, 0.2526, 0.2056]]}}, "values": {"formation_energy_eV_per_atom": -1.955, "energy_above_hull_meV_per_atom": 0, "band_gap_eV": 1.46, "gap_is_direct": false, "least_direct_gap_eV": 1.49, "density_g_per_cm3": 5.91, "volume_Å3_per_atom": 12.6, "magnetic_order": "antiferromagnetic", "kind_of_order_is_decided_in_this_method": true, "net_moment_μB_per_formula_unit": 0.0, "formation_energy_with_spin_orbit_eV_per_atom": -1.957, "band_gap_with_spin_orbit_eV": 1.43, "dimensions_of_bonding": 2, "is_polar": false, "nearest_neighbours_Å": {"Os–F": 1.84, "Cu–F": 1.91}, "neighbours": {"Cu": "6 F (2 at 1.91, 2 at 1.99 and 2 at 2.15 Å) [CuF₆ octahedron, uneven bonds]", "Os": "6 F at 1.84 to 1.97 Å [OsF₆ octahedron, angles 87 to 93°]", "F1, F3 and F5": "1 Os at 1.84 to 1.85 Å", "F2 and F4": "1 Os at 1.95 to 1.97 Å and 1 Cu at 1.91 to 1.99 Å (Os–F–Cu 135°)", "F6": "1 Os at 1.92 Å and 1 Cu at 2.15 Å (Os–F–Cu 138°)"}, "shortest_distances_of_other_pairs_Å": {"Cu–Os": 3.59}, "lowest_mixture_of_other_formulas": [{"formula": "CuOsF7", "space_group": "Imma", "share_of_atoms": 0.6, "formation_energy_eV_per_atom": -1.925, "structure_is_by_analogy": true}, {"formula": "OsF5", "space_group": "P2_1/c", "share_of_atoms": 0.4, "formation_energy_eV_per_atom": -1.921, "structure_is_from": "the Materials Project"}], "energy_above_that_mixture_meV_per_atom": -31}, "notes_on_the_results": {"notes": ["Through its 6 F, Cu shares corners with 6 Os. Through its 6 F, Os shares corners with 3 Cu.", "The strongest bonds, judged by their lengths, form layers, and the shortest contact between those is F–F at 2.83 Å.", "Occupations of the d shells' natural orbitals, out of 1 for each spin, with U = 3 eV on Cu: Cu, majority 1.00, 0.99 × 4 and minority 1.00 × 2, 0.99 × 2, 0.21.", "The electrons with a U may settle in several states, and this is the lowest that a search found in this cell.", "The crystal has moments on Os, which has no U, and in our tests on such compounds the gap in r²SCAN+U+rVV10 was typically a third of HSE06's."]}, "run_times": {"relaxation_and_ground_state": ["The learned potential PET-MAD, first guess at the structure, which DFT may not use (15 atoms): 14 s on 4 vCPUs (AMD EPYC).", "r²SCAN+U+rVV10 single point, 18 runs (spin-polarised): from 5 s to 25 s (both of those: 30 atoms, 16 k-points, light settings) on 16 vCPUs, summing to 4.2 min.", "r²SCAN+U+rVV10 single point, 4 runs (15 atoms, 32 k-points, light settings): from 12 s to 45 s (spin-polarised) on 4 vCPUs (Intel Xeon), summing to 1.7 min.", "r²SCAN+U+rVV10 search for the lowest filling of the orbitals (15 atoms, 18 k-points, spin-polarised, light settings): 4.3 min on 4 vCPUs (Intel Xeon).", "r²SCAN+U+rVV10 search for the lowest filling of the orbitals (30 atoms, 9 k-points, spin-polarised, light settings): 14 s on 16 vCPUs (AMD EPYC).", "r²SCAN+U+rVV10 relaxation, 6 runs (spin-polarised): from 20 s (15 atoms, 224 k-points, 2 steps) to 93 s (30 atoms, 30 k-points, 11 steps) on 16 vCPUs, summing to 6.4 min.", "r²SCAN+U+rVV10 single point with band energies, 3 runs (30 atoms, spin-polarised): from 17 s (16 k-points, bands at 13 k-points) to 75 s (112 k-points, bands at 45 k-points) on 16 vCPUs (Intel Xeon), summing to 2.7 min.", "r²SCAN+U+rVV10+SOC single point with band energies (30 atoms, 16 k-points, bands at 13 k-points): 71 s on 16 vCPUs (Intel Xeon).", "Together these used 4.3 vCPU-hours."]}}